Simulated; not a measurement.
{"formula": "Ca3Al2N4", "space_group": "C2/c", "property": "refractive index and optical absorption", "method": {"name": "r²SCAN by independent particles, moved to HSE06's gap, without excitons, local fields, phonons or spin–orbit coupling", "program": "dft", "known_error": "In our tests on 54 crystals with direct gaps over 1.2 eV, it missed the refractive index measured below the gap by 3% on average, while Abbe numbers were about a quarter too high, and absorption near the edge was often only half the measured."}, "notes": ["The onsets share the error of HSE06's gap. In our tests on 150 semiconductors to which it gave 1 to 4 eV, HSE06 missed the measured gap by 0.3 eV on average, and was up to about 1 eV too narrow in ionic ones.", "The remaining notes are on the crystal's structure and ground state.", "The gap in r²SCAN is typically 20 to 30% too narrow, by our tests."], "structure": {"cell": {"a": 10.553, "b": 8.231, "c": 5.494, "beta": 92.14}, "sites": [["Ca", "4e", 0, 0.1012, 0.25], ["Ca", "8f", 0.1156, 0.3619, 0.5458], ["Al", "8f", 0.2048, 0.1187, 0.912], ["N", "8f", 0.1221, 0.319, 0.0194], ["N", "8f", 0.1632, 0.0734, 0.5816]], "relaxed_in": "r²SCAN", "starting_structure": "a measured one from the Crystallography Open Database"}, "values": {"refractive_index_at_long_wavelengths": 2.17, "electronic_permittivity": 4.69, "refractive_index_at_589_nm": 2.24, "refractive_index_at_589_nm_by_polarisation": {"at 8° from c": 2.21, "along b": 2.25, "nearly perpendicular to the bc plane": 2.25}, "birefringence_at_long_wavelengths": 0.04, "birefringence_at_589_nm": 0.046, "abbe_number": 22, "onset_of_direct_absorption_at_1_per_μm_eV": 4.08, "onset_above_band_gap_eV": 0.33, "onset_of_direct_absorption_at_10_per_μm_eV": 4.57, "direct_absorption_at_589_nm_per_μm": 0, "efficiency_of_an_ideal_solar_cell_0.5_μm_thick_by_direct_absorption_percent": 0.0}, "ground_state": {"method": "r²SCAN", "program": "dft", "energy_above_hull_meV_per_atom": 0, "magnetic_order": "none"}, "notes_on_the_results": {"notes": ["Every transition is moved up by 0.79 eV, which makes the least direct gap 3.75 eV, as in HSE06. That is also its band gap.", "The transition across r²SCAN's least direct gap, at Γ, is forbidden or nearly so: its Kane energy 2|p|²/m is under 0.01 eV. The first transition at that point whose mean Kane energy is 1 eV or more lies 0.34 eV higher.", "Direct absorption that is under 1 per μm, but can still matter in a thick piece, begins at the least direct gap of 3.75 eV.", "Some polarisation reaches 1 per μm at 4.05 eV, and at 4.27 eV all of them do, a spread of 0.22 eV.", "Up to 11 eV, the mean ε₂, smoothed, has a peak of 6.4 at 7.2 eV."]}, "run_times": {"this_property": ["HSE06 single point with band energies (18 atoms, 50 k-points, bands at 2 k-points): 60 s on 16 vCPUs (AMD EPYC).", "r²SCAN single point with independent-particle optics, 2 runs (18 atoms, 80 k-points): 14 s (1 k-point for the optics, 59 empty bands) and 4.1 min (83 empty bands) on 4 vCPUs (AMD EPYC).", "Together these used 33 vCPU-minutes."]}}